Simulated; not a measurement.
{"material": "amorphous Pb₃₆La₁₄Te₅₀ oxide", "nominal_atomic_percent": {"La": 5.45, "O": 61.09, "Pb": 14.01, "Te": 19.46}, "how_its_cells_were_made": "The learned potential PET-MAD-S 1.6 cooled 6 melts of about 100 atoms (starting temperature 3400 to 3900 K) at 76 to 85 K/ps, with its pressure corrected to DFT's, to 45% of their starting temperature, and then to 300 K in a few ps. VASP, in r²SCAN+rVV10 without spin, then relaxed each glass's atoms and volume at 0 K. Springs kept the hot anions from pairing. So fast a quench leaves more disorder than a real glass has, and the composition may really crystallise or unmix.", "cell": "Number 4 of 6. One cell's values scatter about the glass's.", "atoms_in_the_cell": {"La": 6, "O": 61, "Pb": 14, "Te": 19}, "structure": {"method": "A learned potential's quench, last relaxed in r²SCAN+rVV10 by our DFT code.", "cubic_cell_side_angstrom": 12.245, "positions_angstrom": {"La": [[1.75, 7.95, 8.46], [4.21, 6.28, 5.54], [7.45, 10.98, 11.56], [4.37, 1.1, 3.7], [7.4, 3.21, 5.23], [9.68, 7.89, 1.73]], "O": [[4.77, 10.06, 9.31], [5.56, 11.24, 4.7], [4.29, 8.6, 4.36], [7.97, 6.22, 10.09], [1.92, 7.27, 5.97], [5.67, 1.62, 5.73], [11.73, 11.93, 8.36], [7.28, 3.32, 0.6], [2.62, 4.06, 7.18], [6.11, 9.56, 6.72], [6.56, 1.98, 3.14], [11.44, 4.37, 10.92], [8.08, 8.89, 10.62], [0.07, 8.85, 9.95], [7.26, 2.15, 7.82], [1.96, 1.63, 8.27], [10.58, 2.58, 0.67], [2.21, 10.58, 8.39], [8.75, 1.23, 5.17], [8.75, 3.15, 9.95], [11.97, 5.38, 5.83], [7.46, 8.52, 3.34], [2.82, 8.52, 1.35], [4.46, 3.6, 2.48], [2.63, 4.65, 4.35], [4.79, 6.0, 0.17], [10.3, 10.46, 10.93], [1.27, 6.72, 2.89], [1.12, 5.65, 8.85], [9.93, 9.7, 3.51], [6.3, 6.82, 7.03], [6.86, 0.73, 0.68], [4.22, 6.23, 3.02], [3.03, 11.18, 3.95], [8.65, 5.11, 6.15], [0.36, 0.72, 0.66], [8.16, 0.37, 9.86], [2.85, 0.94, 11.97], [3.27, 7.52, 10.49], [4.86, 5.3, 9.59], [8.31, 10.31, 1.45], [10.88, 0.9, 3.28], [4.44, 0.0, 1.5], [6.67, 5.83, 4.43], [4.53, 12.16, 7.46], [11.7, 1.59, 10.48], [11.82, 7.74, 7.21], [2.27, 1.56, 2.5], [3.11, 1.99, 5.56], [5.17, 4.12, 6.15], [3.95, 7.9, 7.49], [9.42, 6.39, 3.73], [10.45, 7.58, 11.51], [5.8, 9.27, 12.12], [7.7, 7.07, 0.55], [8.5, 3.67, 2.99], [12.15, 8.57, 1.35], [10.75, 5.83, 1.34], [11.44, 1.41, 5.98], [5.3, 12.12, 11.01], [12.19, 3.39, 7.91]], "Pb": [[0.13, 6.54, 12.2], [6.39, 5.08, 1.97], [9.15, 4.72, 11.68], [6.74, 11.95, 6.63], [10.53, 1.6, 8.45], [11.2, 5.46, 8.24], [1.06, 3.31, 5.37], [6.93, 5.08, 8.4], [10.51, 0.25, 1.17], [10.63, 4.48, 3.1], [5.16, 8.24, 2.22], [1.12, 0.01, 6.89], [0.28, 11.4, 10.33], [3.72, 9.6, 11.58]], "Te": [[2.08, 0.17, 1.31], [3.7, 11.6, 9.04], [4.02, 10.25, 5.24], [3.04, 4.84, 2.54], [8.16, 10.25, 3.33], [5.68, 8.37, 8.07], [7.29, 2.01, 9.69], [4.94, 1.16, 0.09], [7.92, 2.08, 1.86], [12.12, 2.83, 11.82], [10.39, 8.8, 10.05], [8.18, 6.67, 5.17], [4.35, 2.55, 6.87], [3.67, 5.71, 10.95], [1.37, 8.55, 2.55], [1.65, 3.54, 8.74], [6.9, 7.49, 11.14], [10.35, 0.29, 4.97], [0.11, 7.18, 5.49]]}}, "density": {"method": "The volume that VASP's r²SCAN+rVV10 gave after the learned potential's quench.", "known_error": "It was 4% from the measured density (root mean square) in 45 oxide glasses and dense films.", "g_per_cm3": 6.45}, "thermal_conductivity": {"method": "Calculated by the harmonic theory of Allen and Feldman, in r²SCAN+rVV10 without spin, by our plane-wave PAW DFT code. That relaxed the cell's atoms again at its volume, to 0.003 eV/Å, and found its force constants by perturbation theory, at 500 eV and Γ. They were interpolated to 4×4×4 wavevectors, with the long-ranged forces of the Born charges. A mode's diffusivity sums its couplings to the others by the heat flux, and we gave that sum's delta function a Gaussian's standard deviation of 0.71 meV, which is four spacings of the lower half of the modes. The modes have Bose–Einstein statistics, and the structure is frozen at every temperature. Anharmonicity, the long free paths of sound waves, any electrons' heat and a film's interfaces are left out.", "known_error": "It usually reads low, and it failed its check on films. For about 55 bulk oxide glasses at room temperature, it gave a median 0.8 of the measured value, and 0.65 to 1.1 for eight in ten. About a quarter of those were measured as diffusivities, which we multiplied by our own heat capacities. For 19 oxide and nitride films the median was 0.8 too, but that range was 0.5 to 1.6, and it predicted the changes between one laboratory's films no better than assuming none. In–Zn and In–Ga–Zn oxides read 0.45 to 0.75, and no oxide of Hf or Zr could be checked. Other temperatures are nearly unchecked, and the cold values can be much lower still, as Si₃N₄'s was at 100 K.", "cautions": ["Some of these results are doubtful; see the notes after them."], "at_300_k_w_per_m_k": 0.368, "along_x_y_and_z_at_300_k_w_per_m_k": [0.364, 0.369, 0.371], "by_temperature_w_per_m_k": {"100 K": 0.236, "150 K": 0.289, "200 K": 0.325, "250 K": 0.35, "300 K": 0.368, "400 K": 0.39, "500 K": 0.402, "600 K": 0.409}, "notes_on_the_results": {"cautions": ["In this cell, some interpolated modes away from Γ are imaginary, and are left out."]}}, "dielectric_response": {"method": "Perturbation theory in r²SCAN+rVV10 by our DFT code, on a shifted 2×2×2 mesh, with the ions' part from the harmonic modes at Γ. One soft mode can dominate that part in a cell.", "known_error": "These weren't themselves checked against measurements. In 356 oxide cells both constants were a median 2% above those of a method in VASP, whose static constant erred by about 25% against measured oxides. That one was 1.6 to 1.8 times too high for five of nine films with much La or Zr, and only 0.4 to 0.6 of the four highest measured constants, those of Nb₂O₅, SrTa₂O₆, LaLuO₃ and a bismuth borate.", "electronic_dielectric_constant": 4.31, "static_dielectric_constant": 22.8, "mean_born_charges_e": {"La": 4.31, "O": -2.2, "Pb": 3.06, "Te": 3.44}}, "run_times": ["r²SCAN+rVV10 relaxation, perturbation theory with a field and Allen–Feldman sums in our DFT code (100 atoms): 1,143 s on 16 vCPUs (AMD EPYC)."]}